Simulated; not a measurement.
{"formula": "Ba4LuMn3O12", "space_group": "R-3m", "property": "magnetic ground state among collinear orders", "method": {"name": "r²SCAN+U (U = 1.7 eV on Mn)", "program": "dft", "known_error": "On oxides and halides with a U in our tests, it told rightly whether a magnet has a net moment or is an antiferromagnet in 158 of 184, missed measured ordered moments by 0.3 μB on average, and gave an order to 10 of 11 that really have none. Its competing phases and elements may have used any of our builds. Put on one zero, their energies agreed within 0.13 meV per atom in nine of ten, but about one magnetic run in fifty ended in another state."}, "notes": ["The moments are spins alone, and a site's is that within a sphere whose radius is about 0.4 of its atom's shortest bond.", "A label such as Mn1 counts that element's sites, in the structure's order.", "The polarisation is averaged over about 0.1 eV.", "Moments that are too large can reverse the polarisation's sign, as they do in iron."], "caution": "Some of these results are doubtful; see the notes after them.", "structure": {"cell": {"a": 5.785, "c": 28.282}, "sites": [["Ba", "6c", 0, 0, 0.1297], ["Ba", "6c", 0, 0, 0.2845], ["Lu", "3a", 0, 0, 0], ["Mn", "3b", 0, 0, 0.5], ["Mn", "6c", 0, 0, 0.4107], ["O", "18h", 0.1463, 0.8537, 0.4575], ["O", "18h", 0.157, 0.843, 0.6229]], "relaxed_in": "r²SCAN+U (U = 1.7 eV on Mn)", "starting_structure": "a guess, made by putting other elements into another crystal's structure, and relaxing or resizing it with learned potentials"}, "values": {"magnetic_order": "ferrimagnetic", "kind_of_order_is_decided_in_this_method": false, "net_moment_μB_per_formula_unit": 2.0, "magnetisation_T": 0.085, "site_moments_μB": {"Lu": -0.05, "Mn1": -2.53, "Mn2": 2.45, "O1": -0.07, "O2": -0.06}, "spin_polarisation_at_fermi_level_percent": 95, "list_of_orders": [{"order": "the ground state's order (spins opposed in all of the Mn1–Mn2 pairs at 2.55 Å and none of the Mn2–Mn2 pairs at 5.49 Å)", "energy_meV_per_magnetic_atom": -2.7}, {"order": "parallel spins", "energy_meV_per_magnetic_atom": 0}, {"order": "spins opposed in half of the Mn1–Mn2 pairs at 2.55 Å and none of the Mn2–Mn2 pairs at 5.49 Å", "energy_meV_per_magnetic_atom": 0.3}]}, "ground_state": {"method": "r²SCAN+U", "program": "dft", "energy_above_hull_meV_per_atom": 1}, "notes_on_the_results": {"notes": ["By their coarse meshes of k-points, the list's energies can be several meV off.", "The magnetic order is undecided, since the lowest states are too close to rank with confidence. One of them has opposed spins and no net moment, and the values are for another. Spins are opposed in all of the Mn1–Mn2 pairs at 2.53 Å.", "This is the lowest state found from 22 collinear starts. The list's distances and energies, per Mn, are from rougher runs with fewer k-points, on the structure relaxed from parallel spins. With the two compared states relaxed and with the full k-points, this state lies 5.2 meV per Mn below parallel spins. The list leaves out further states, from +1.3 up.", "The electrons with a U may settle in several states, and this is the lowest that a search found in this cell.", "The ground state's Fermi level lies about 0.3 eV below a gap of about 2.4 eV, with 1 hole between them for every 20 atoms. A functional without exact exchange, or a high symmetry, can spread out a carrier that the real crystal traps. The minority spin has a gap of 3.07 eV, with the Fermi level within 0.05 eV of its lower edge.", "The crystal comes out as a metal with its U, which suits insulators: a U favours moments, and an order of charges or orbitals that would open a gap can be missed."]}}